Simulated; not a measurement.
{"formula": "Ca4YTe5", "space_group": "I4/mmm", "property": "relaxed structure and formation energy", "method": {"name": "r²SCAN+rVV10", "program": "dft", "known_error": "On compounds with a large volume per atom in our tests, it missed measured formation enthalpies by 0.06 eV per atom and volumes by 1.7% on average. Its competing phases and elements may have used one too. Put on one zero, their energies agreed within 0.13 meV per atom in nine of ten, but about one magnetic run in fifty ended in another state."}, "notes": ["A learned potential took the relaxation's first steps, and DFT finished it. No distortion of lower symmetry was looked for, except any that an order of spins or orbitals brings, so the crystal may be unstable against one.", "The values with spin–orbit coupling rest on a further run, with no atom moved. All the others leave it out.", "The hull is built from a list of measured and predicted phases of these elements, in the same method. Most of those were relaxed by a learned potential and then loosely by DFT, which in a few left the potential's cell as it was.", "In our tests the cohesive energies of 22 transition metals missed by 0.4 eV per atom on average, and a compound carries its elements' errors in proportion.", "The states at the Fermi level are averaged over about 0.1 eV.", "A label such as Ca1 counts that element's sites, in the structure's order.", "The formation energy is relative to fcc Ca, hcp Y (ferromagnetic in r²SCAN+rVV10, unlike the real metal; the moments lower that metal by about 40 meV per Y atom) and trigonal Te.", "Our list of phases has no other structure of this formula, so none was compared."], "structure": {"cell": {"a": 4.44, "c": 31.534}, "sites": [["Ca", "4e", 0, 0, 0.1996], ["Ca", "4e", 0, 0, 0.4004], ["Y", "2a", 0, 0, 0], ["Te", "2b", 0, 0, 0.5], ["Te", "4e", 0, 0, 0.0983], ["Te", "4e", 0, 0, 0.3004]], "relaxed_in": "r²SCAN+rVV10", "before_relaxation": {"source": "a calculated one from the Alexandria database", "space_group": "I4/mmm", "cell": {"a": 4.473, "c": 31.77}, "sites": [["Ca", "4e", 0, 0, 0.1996], ["Ca", "4e", 0, 0, 0.4007], ["Y", "2a", 0, 0, 0], ["Te", "2b", 0, 0, 0.5], ["Te", "4e", 0, 0, 0.0981], ["Te", "4e", 0, 0, 0.3005]]}}, "values": {"formation_energy_eV_per_atom": -1.842, "energy_above_hull_meV_per_atom": 15, "cohesive_energy_eV_per_atom": 4.41, "band_gap_eV": 0.0, "states_at_fermi_level_per_eV_per_atom": 0.19, "unenhanced_sommerfeld_coefficient_mJ_per_K2_per_mol_of_atoms": 0.44, "density_g_per_cm3": 4.74, "volume_Å3_per_atom": 31.08, "magnetic_order": "none", "formation_energy_with_spin_orbit_eV_per_atom": -1.832, "band_gap_with_spin_orbit_eV": 0.0, "states_at_fermi_level_with_spin_orbit_per_eV_per_atom": 0.19, "dimensions_of_bonding": 3, "is_polar": false, "nearest_neighbours_Å": {"Y–Te": 3.1, "Ca–Te": 3.14}, "neighbours": {"Ca1": "6 Te (4 at 3.14, 1 at 3.18 and 1 at 3.19 Å) [CaTe₆ octahedron]", "Ca2": "6 Te (5 at 3.14 and 1 at 3.16 Å) [CaTe₆ octahedron]", "Y": "6 Te (2 at 3.10 and 4 at 3.14 Å) [YTe₆ octahedron]", "Te1": "2 Ca at 3.14 Å and 4 Y at 3.14 Å", "Te2": "1 Y at 3.10 Å and 5 Ca (4 at 3.14 and 1 at 3.19 Å)", "Te3": "6 Ca (4 at 3.14, 1 at 3.16 and 1 at 3.18 Å)"}, "lowest_mixture_of_other_formulas": [{"formula": "CaTe", "space_group": "Fm-3m", "share_of_atoms": 0.8, "formation_energy_eV_per_atom": -1.927, "structure_is_from": "the Materials Project"}, {"formula": "YTe", "space_group": "P6_3/mmc", "share_of_atoms": 0.2, "formation_energy_eV_per_atom": -1.578, "structure_is_by_analogy": true}], "energy_above_that_mixture_meV_per_atom": 15}, "notes_on_the_results": {"notes": ["Through its 6 Te, Ca1 shares edges with 12 Ca, and corners with 5 Ca (Ca–Te–Ca 180°) and 1 Y. Through its 6 Te, Ca2 shares edges with 8 Ca and 4 Y, and corners with 6 Ca (Ca–Te–Ca 179 to 180°). Through its 6 Te, Y shares edges with 8 Ca and 4 Y, and corners with 2 Ca and 4 Y (Y–Te–Y 180°).", "The YTe in the mixture lies 35 meV per atom below a measured form, which is in space group Fm-3m (COD 9008769).", "The relaxed crystal is itself among the listed phases, one from Alexandria.", "No lower state came from starting with parallel or opposed spins."]}, "run_times": {"relaxation_and_ground_state": ["The learned potential PET-MAD, first guess at the structure, which DFT may not use (10 atoms): 15 s on 4 vCPUs (AMD EPYC).", "r²SCAN+rVV10 single point, 7 runs (10 atoms): from 8 s (128 k-points, light settings) to 34 s (128 k-points, spin-polarised, light settings) on 4 vCPUs (AMD EPYC), summing to 2.1 min.", "r²SCAN+rVV10 single point, 3 runs (20 atoms, spin-polarised, light settings): from 17 s (64 k-points) to 26 s (100 k-points) on 16 vCPUs (AMD EPYC), summing to 64 s.", "r²SCAN+rVV10 relaxation (10 atoms, 144 k-points, 5 steps): 12 s on 16 vCPUs (AMD EPYC).", "r²SCAN+rVV10 single point with band energies (10 atoms, 243 k-points, bands at 91 k-points): 14 s on 16 vCPUs (AMD EPYC).", "r²SCAN+rVV10 single point with density of states (10 atoms, 81 k-points, 648-point k-mesh for the density of states): 15 s on 16 vCPUs (AMD EPYC).", "r²SCAN+rVV10+SOC single point with density of states (10 atoms, 81 k-points, 648-point k-mesh for the density of states): 34 s on 16 vCPUs (AMD EPYC).", "Together these used 46 vCPU-minutes."]}}